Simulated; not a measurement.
{"formula": "Ni2SnP", "space_group": "Pnma", "property": "orbital make-up of the electronic states", "method": {"name": "r²SCAN, with Löwdin's projections of the states", "program": "our DFT code", "known_error": "In our tests on 61 crystals, our DFT code and VASP agreed within 0.05 eV on a centre and 1 point on a share nine times in ten, but another choice of orbitals often changes a share by 10 to 60% of itself, and typically moves a centre by 0.1 eV, or by 0.3 for an early metal's d and 0.7 for a metal's p."}, "notes": ["Our DFT code projects the states on free atoms' orbitals, made orthogonal by Löwdin's method, and our own script averages over energy, so counts and shares are approximate.", "A shell's centre is the mean energy of the middle 80% of its filled states, over all its element's atoms, and its marks are the means around their 10% and 90% points. Its count includes its share of the bonds, so a formally empty shell has one too.", "Energies are from the Fermi level, and states are counted down to −12 eV, or −17 for Sn 5s, Sn 5p and P 3p. A shell may have gaps between its marks, so its centre is a mean and needn't be a level. Weight in a distant band can pull a mark far out, and the centre too.", "Densities of states are of both spins, and are converged to about 5%, except beside narrow peaks and in dips. Those at the Fermi level are averaged over about 0.1 eV, so beside a steep edge they take in its tail.", "The rest of the states lies in shells that aren't named, such as most elements' outer s, or in no orbital, as between the atoms. Most metals' empty p shells aren't projected on, so their neighbours' counts and shares take in part of that weight.", "These states are calculated without spin–orbit coupling, which would split Sn 5p."], "structure": {"cell": {"a": 12.931, "b": 3.555, "c": 5.046}, "sites": [["Ni", "4c", 0.0795, 0.25, 0.014], ["Ni", "4c", 0.1133, 0.25, 0.5004], ["Sn", "4c", 0.2941, 0.25, 0.2892], ["P", "4c", 0.4577, 0.25, 0.7862]], "relaxed_in": "r²SCAN", "starting_structure": "a calculated one from the Materials Project"}, "values": {"filled_shells": {"Ni 3d": {"electrons_per_atom": 8.9, "centre_eV": -2.52, "lower_mark_eV": -4.5, "upper_mark_eV": -1.1}, "Sn 5s": {"electrons_per_atom": 1.5, "centre_eV": -7.64, "lower_mark_eV": -10.1, "upper_mark_eV": -3.1}, "Sn 5p": {"electrons_per_atom": 2.7, "centre_eV": -3.78, "lower_mark_eV": -8.4, "upper_mark_eV": -1.0}, "P 3p": {"electrons_per_atom": 3.7, "centre_eV": -4.85, "lower_mark_eV": -7.4, "upper_mark_eV": -1.3}}, "states_at_the_fermi_level_per_eV_per_atom": 0.3, "mean_states_per_eV_per_atom_in_ranges_from_the_fermi_level": {"−1.5 to 0 eV": 0.63, "−0.3 to 0 eV": 0.36, "0 to 0.3 eV": 0.28, "0 to 1.5 eV": 0.4}, "shares_at_the_fermi_level_percent": {"Ni 3d": 51, "P 3p": 19, "Sn 5p": 17, "Sn 5s": 3, "the rest": 9}, "states_at_the_fermi_level_per_eV_per_atom_of_its_element": {"Ni 3d": 0.31, "Sn 5s": 0.039, "Sn 5p": 0.21, "P 3p": 0.23}}, "ground_state": {"method": "r²SCAN", "program": "our DFT code", "energy_above_hull_meV_per_atom": 0, "magnetic_order": "none"}, "notes_on_the_results": {"notes": ["Within 1.5 eV of the Fermi level the density of states, per eV and atom and averaged over about 0.1 eV, is highest (1.32) at the lower end of that range. Within 1.5 eV of the Fermi level it is lowest (0.24) at +0.40 eV."]}, "run_times": {"this_property": ["Our DFT code, r²SCAN single point with density of states (16 atoms, 210 k-points, 1,235-point k-mesh for the density of states): 37 s on 16 vCPUs (AMD EPYC)."]}}